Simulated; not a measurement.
{"formula": "CsTlO2", "space_group": "R-3m", "property": "phonon spectrum", "method": {"name": "harmonic phonons by finite displacements in r²SCAN", "program": "The DFT code for the forces and phonopy 4.13 for the interpolation, with our own scripts for the force constants and sums", "known_error": "In our tests of r²SCAN on insulators without moments, the highest optical frequency at Γ, without any longitudinal shift, was typically 1.3% from the measured one (91 crystals) and the entropy at 298 K 1.2% (62), with nine in ten within about 6 and 4%, but one soft polar mode was 30% too low."}, "notes": ["The force constants are from frozen waves at 8 distinct wavevectors, on a superlattice that is at least 14 Å across.", "The LO–TO splitting is from Born charges and ε∞ found by perturbation theory with r²SCAN.", "The sums over the modes are given whether or not the crystal survives to each temperature, and leave out anharmonicity and thermal expansion.", "An instability between the calculated wavevectors could be missed, as could a weak one to a uniform strain.", "The Debye temperature is that of a Debye spectrum with the same mean frequency, and can lie far from the usual one, which rests on the sound waves.", "The dispersion's lines are in the reciprocal axes of the conventional cell, and run from Γ up to the wave that doubles the primitive cell. A point with * is interpolated, which is least sure for the lowest branches, and can make a real mode imaginary. At ζ = 0 the longitudinal modes have their shift for that direction.", "Wavevectors q are in the reciprocal axes of the conventional cell.", "The vibrations are calculated without spin–orbit coupling, which can shift them with such heavy atoms.", "The remaining notes are on the crystal's structure and ground state.", "The gap in r²SCAN is typically 20 to 30% too narrow, by our tests."], "structure": {"cell": {"a": 3.551, "c": 20.112}, "sites": [["Cs", "3a", 0, 0, 0], ["Tl", "3b", 0, 0, 0.5], ["O", "6c", 0, 0, 0.2237]], "relaxed_in": "r²SCAN", "starting_structure": "a calculated one from the Materials Cloud three-dimensional crystals database, as copied in the data set Massive Atomic Diversity"}, "values": {"has_imaginary_modes": false, "highest_frequency_cm-1": 418, "optical_frequencies_at_gamma_cm-1": [52, 52, 112, 215, 215, 223, 223, 288, 412], "frequencies_at_zone_boundary_cm-1": {"q = (0, 0, 3/2)": [36, 36, 40, 40, 82, 105, 205, 205, 231, 231, 410, 411], "q = (0, 1/2, 1)": [53, 76, 79, 80, 132, 155, 180, 272, 275, 307, 369, 412], "q = (1/2, 0, 1/2)": [61, 70, 80, 81, 135, 150, 168, 255, 304, 312, 377, 400]}, "dispersion_cm-1": {"(ζ, 0, 0)": {"ζ = 0": [0, 0, 0, 52, 52, 112, 215, 215, 223, 288, 405, 412], "ζ = 3/8*": [54, 62, 78, 86, 126, 139, 171, 265, 306, 311, 362, 409], "ζ = 3/4": [53, 55, 66, 79, 102, 116, 186, 244, 281, 325, 363, 409], "ζ = 9/8*": [34, 48, 52, 67, 72, 103, 191, 227, 253, 275, 395, 411], "ζ = 3/2": [53, 76, 79, 80, 132, 155, 180, 272, 275, 307, 369, 412]}, "(ζ, ζ, 0)": {"ζ = 0": [0, 0, 0, 52, 52, 112, 215, 215, 223, 288, 405, 412], "ζ = 1/6*": [44, 64, 79, 95, 104, 109, 226, 256, 261, 335, 352, 412], "ζ = 1/4": [55, 80, 92, 103, 121, 128, 243, 270, 270, 343, 357, 400], "ζ = 1/3*": [52, 77, 110, 111, 123, 124, 232, 246, 296, 361, 370, 385], "ζ = 1/2": [53, 76, 79, 80, 132, 155, 180, 272, 275, 307, 369, 412]}, "(0, 0, ζ)": {"ζ = 0": [0, 0, 0, 52, 52, 133, 215, 215, 223, 223, 407, 412], "ζ = 3/8*": [11, 11, 26, 51, 51, 130, 212, 212, 226, 226, 407, 412], "ζ = 3/4*": [21, 21, 48, 48, 50, 123, 208, 208, 229, 229, 407, 413], "ζ = 9/8*": [30, 30, 44, 44, 71, 113, 206, 206, 231, 231, 409, 412], "ζ = 3/2": [36, 36, 40, 40, 82, 105, 205, 205, 231, 231, 410, 411]}}, "density_of_states": {"bin_width_cm-1": 25, "percent_of_modes": [0, 4, 14, 15, 9, 7, 1, 3, 4, 6, 8, 5, 4, 3, 7, 3, 7]}, "mean_frequency_cm-1": 196, "mean_frequency_by_element_cm-1": {"Cs": 85, "Tl": 99, "O": 299}, "debye_temperature_of_the_mean_frequency_K": 375, "widest_gap_cm-1": 13, "branch_groups": [{"branches": 6, "range_cm-1": [0, 155], "kinetic_energy_percent": {"Cs": 50, "Tl": 47}}, {"branches": 6, "range_cm-1": [168, 418], "kinetic_energy_percent": {"O": 97}}], "zero_point_energy_meV_per_atom": 36.4, "vibrational_free_energy_meV_per_atom": {"50 K": 36, "100 K": 31, "200 K": 11, "298 K": -19, "600 K": -152, "1000 K": -387}, "vibrational_entropy_J_per_K_mol_atoms": {"50 K": 4.9, "100 K": 12.6, "200 K": 24.8, "298 K": 33.4, "600 K": 50.0, "1000 K": 62.5}, "isochoric_heat_capacity_J_per_K_mol_atoms": {"50 K": 8.0, "100 K": 14.3, "200 K": 20.5, "298 K": 22.7, "600 K": 24.3, "1000 K": 24.7}, "isochoric_specific_heat_at_298_K_J_per_g_K": 0.245, "mean_on_site_force_constant_N_per_m": {"Cs": 65, "Tl": 154, "O": 90}, "rms_displacement_along_one_axis_at_298_K_Å": {"Cs": 0.11, "Tl": 0.086, "O": 0.103}, "rms_displacement_along_one_axis_at_0_K_Å": {"Cs": 0.042, "Tl": 0.032, "O": 0.063}, "rms_displacement_by_axis_at_298_K_Å": {"Cs": {"c": 0.128, "perpendicular to c": 0.1}, "Tl": {"c": 0.092, "perpendicular to c": 0.083}, "O": {"c": 0.098, "perpendicular to c": 0.105}}}, "ground_state": {"method": "r²SCAN", "program": "dft", "energy_above_hull_meV_per_atom": 26, "magnetic_order": "none"}, "notes_on_the_results": {"notes": ["The optical frequencies at Γ are without the shift of the longitudinal modes, which takes none above the highest.", "The zone's boundary is listed only where a wave doubles the cell. The softest mode there has 91% of its kinetic energy on Tl, and moves the atoms mostly perpendicular to c. Tl moves furthest.", "The remaining notes are on the crystal's structure and ground state.", "The crystal lies 26 meV per atom above another structure of this formula, one from OQMD in space group C2/c."]}, "run_times": {"this_property": ["r²SCAN single point, 19 runs: from 6 s (4 atoms, 512 k-points) to 29 s (8 atoms, 256 k-points) on 4 vCPUs (AMD EPYC), summing to 6.0 min.", "r²SCAN single point, 15 runs (16 atoms, 128 k-points): 12 to 16 s each on 16 vCPUs (AMD EPYC), summing to 3.5 min.", "r²SCAN DFPT permittivity and Born charges with their ground state (4 atoms, 242 k-points, further k-points of its own for the field's response): 23 s on 4 vCPUs (AMD EPYC).", "phonopy, phonon spectrum and thermal properties from given force constants (4 atoms): 3 s on 4 vCPUs (AMD EPYC).", "phonopy, phonon density of states from given force constants (4 atoms): 3 s on 4 vCPUs (AMD EPYC).", "phonopy, phonon dispersion from given force constants (4 atoms): 3 s on 4 vCPUs (AMD EPYC).", "Together these used 82 vCPU-minutes."]}}